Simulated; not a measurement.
{"formula": "Ti6VIn", "space_group": "R-3m", "property": "magnetic ground state among collinear orders", "method": {"name": "r²SCAN", "program": "dft", "known_error": "On metals of V to Ni other than oxides and halides in our tests, it told rightly whether a magnet has a net moment or is an antiferromagnet in 82 of 96, made strong magnets' net moments 14% too large on average, and gave moments to 13 of 22 that have no magnetic order. Its competing phases and elements may have used any of our builds. Put on one zero, their energies agreed within 0.13 meV per atom in nine of ten, but about one magnetic run in fifty ended in another state."}, "notes": ["The moments are spins alone, and a site's is that within a sphere whose radius is about 0.4 of its atom's shortest bond.", "A label such as Ti1 counts that element's sites, in the structure's order.", "The polarisation is averaged over about 0.1 eV.", "Moments that are too large can reverse the polarisation's sign, as they do in iron.", "In our tests r²SCAN made most magnetic metals' net moments too large, a few by over half. A weak moment can be several times too large, and even a large one may not be real."], "caution": "Some of these results are doubtful; see the notes after them.", "values": {"magnetic_order": "ferrimagnetic", "kind_of_order_is_decided_in_this_method": true, "net_moment_μB_per_formula_unit": 4.62, "magnetisation_T": 0.38, "site_moments_μB": {"Ti1": 0.88, "Ti2": 1.33, "Ti3": 0.42, "V": -2.08, "In": -0.08}, "spin_polarisation_at_fermi_level_percent": 19, "list_of_orders": [{"order": "the ground state's order (spins opposed in all of the Ti1–V pairs at 2.66 Å, none of the Ti1–Ti2 pairs at 2.76 Å, none at 2.94 Å and all of the Ti2–V pairs at 3.34 Å)", "energy_meV_per_magnetic_atom": -101}, {"order": "spins opposed in all of the Ti1–V pairs at 2.66 Å, none of the Ti1–Ti2 pairs at 2.76 Å, all at 2.94 Å and all of the Ti2–V pairs at 3.34 Å", "energy_meV_per_magnetic_atom": -51}, {"order": "spins opposed in half of the Ti1–V pairs at 2.66 Å, none of the Ti1–Ti2 pairs at 2.76 Å, all at 2.94 Å and half of the Ti2–V pairs at 3.34 Å", "energy_meV_per_magnetic_atom": -5.3}, {"order": "parallel spins", "energy_meV_per_magnetic_atom": 0}]}, "structure": {"cell": {"a": 4.657, "c": 22.725}, "sites": [["Ti", "6c", 0, 0, 0.1193], ["Ti", "6c", 0, 0, 0.2485], ["Ti", "6c", 0, 0, 0.3692], ["V", "3a", 0, 0, 0], ["In", "3b", 0, 0, 0.5]], "relaxed_in": "r²SCAN", "starting_structure": "a calculated one from the Alexandria database"}, "ground_state": {"method": "r²SCAN", "program": "dft", "energy_above_hull_meV_per_atom": 0}, "notes_on_the_results": {"notes": ["By their coarse meshes of k-points, the list's energies can be several meV off.", "Spins are opposed in all of the Ti2–V pairs at 3.31 Å and in none of the Ti2–Ti2 pairs at 4.59 Å.", "This is the lowest state found from 22 collinear starts. The list's distances and energies, per magnetic atom, are from rougher runs with fewer k-points, on the structure relaxed from parallel spins. With the two compared states relaxed and with the full k-points, this state lies 114 meV per magnetic atom below parallel spins. The list leaves out further states, from +24 up. The atoms that count as magnetic here are 1/3 of the Ti and all of the V."]}}